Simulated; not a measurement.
{"material": "amorphous In₁₃Ge₁₀Se₆₁Te₁₆", "family": "selector and phase-change alloys", "design": {"base": "Se", "second": "Te", "second_percent": 16, "third": "Ge", "third_percent": 10, "fourth": "In", "fourth_percent": 13}, "nominal_atomic_percent": {"Ge": 10.0, "In": 13.0, "Se": 61.0, "Te": 16.0}, "method": "One cell of this glass, which learned potentials quenched from the melt and DFT then relaxed. One cell's values scatter about the glass's. The melts were cooled under a load, which was chosen to bring six trial glasses near their measured densities. So fast a quench leaves more disorder than a real glass has, and the composition may really crystallise or unmix. VASP then calculated the cells in r²SCAN+rVV10 at one k-point, without spin. A learned potential proposes how the ions follow a strain or a field, and directions in which it slides are pinned. That can leave one cell's modulus a fifth too high. The moduli are Voigt's averages, an upper bound. Neighbours are counted within 0.4 Å of the sum of their covalent radii but not across four-membered rings, and their means are over the atoms. The mean bond length averages each kind of bond's median. The formation energy is from the elements' crystals and molecules, with no correction. The electrons' responses are plain r²SCAN's. The spectrum is of independent electrons on a finer mesh, with the empty bands raised by HSE06's shift. Tauc's line is fitted where α is 100,000 to 400,000 per cm. The index is at 1550 nm, from that spectrum alone. The index leaves out the defects' absorption, below the Tauc gap or under 0.25 eV in r²SCAN. A nearly gapless cell's index can be a fifth from the others'.", "check_against_measurements": {"summary": "Against measurements on chalcogenide films and glasses, this method's mean error, and its root-mean-square error in a change, were: density 3% low and 4% (32 cases, and 1 with no value); Young's modulus 14% low and 20% (32 cases); index 7% high and 11% (18 cases); dielectric constant κ 4% high and 24% (8 cases, and 2 with no value); Tauc gap 22% low and 29% (27 cases). Over amorphous materials of all sorts, they were 1% high and 2% for 50 bond lengths, and 1% high and 13% for 53 coordination numbers. Between like materials the Tauc gap did no better than predicting no change. There were too few cases to judge dielectric constant κ. No formation energy or thermal conductivity was compared.", "properties": {"density": {"bar": "met", "least_change_taken_as_resolved": "10%"}, "Young's modulus": {"bar": "missed, with an error in a change of 20%, against a bar of 13% and 44% for predicting no change", "least_change_taken_as_resolved": "22%"}, "refractive index": {"bar": "missed, with an error in a change of 11%, against a bar of 3.5% and 22% for predicting no change", "least_change_taken_as_resolved": "13%"}, "mean bond length": {"bar": "missed, with an error in a change of 2.7% among films, against a bar of 2% and 22% for predicting no change", "least_change_taken_as_resolved": "4%"}, "mean coordination number": {"bar": "missed, with an error in a change of 13% (15% among films), against a bar of 10% and 69% for predicting no change", "least_change_taken_as_resolved": "17%"}}, "failed": {"Tauc gap, between like materials": "an error in a change of 29%, against a bar of 9% and 24% for predicting no change"}}, "atoms_in_the_cell": {"Ge": 10, "In": 12, "Se": 60, "Te": 16}, "density_g_per_cm3": 5.004, "youngs_modulus_gpa": 22.71, "mean_coordination": 2.694, "mean_bond_length_angstrom": 2.56, "formation_energy_ev_per_atom": -0.199, "bulk_modulus_gpa": 16.41, "shear_modulus_gpa": 8.946, "failures": [], "structure_from_the_learned_potential": {"cubic_cell_side_angstrom": 14.395, "positions_angstrom": {"Ge": [[2.004, 5.433, 6.046], [11.259, 10.156, 13.321], [2.263, 7.256, 12.209], [5.498, 8.568, 6.187], [14.286, 2.628, 1.839], [2.847, 2.403, 2.66], [5.051, 13.899, 2.692], [11.157, 0.216, 6.887], [7.586, 5.662, 0.857], [13.108, 7.146, 12.545]], "In": [[9.622, 8.289, 5.672], [13.292, 6.74, 4.619], [0.766, 3.875, 11.908], [7.024, 11.204, 4.198], [9.425, 8.236, 1.901], [10.363, 8.727, 9.689], [8.924, 7.253, 12.551], [1.911, 9.154, 4.915], [8.861, 2.276, 0.449], [11.202, 2.307, 4.167], [6.995, 6.65, 8.438], [4.359, 13.29, 6.252]], "Se": [[10.766, 0.987, 1.826], [13.785, 5.221, 13.669], [7.213, 3.64, 1.902], [7.259, 7.004, 5.753], [4.356, 8.937, 4.169], [1.442, 7.666, 7.106], [11.842, 12.195, 0.01], [10.424, 13.257, 5.061], [11.892, 13.206, 8.685], [9.156, 1.432, 7.406], [10.071, 6.647, 7.857], [2.439, 12.106, 11.748], [0.318, 8.036, 11.036], [6.601, 6.012, 13.076], [6.05, 11.867, 1.868], [12.35, 3.878, 2.427], [4.456, 1.241, 7.327], [7.814, 8.39, 10.306], [11.75, 10.503, 11.05], [1.763, 7.452, 0.168], [12.314, 11.199, 7.546], [14.004, 11.932, 13.333], [6.908, 7.487, 2.159], [7.748, 14.392, 14.295], [4.217, 3.334, 4.419], [6.976, 13.564, 5.523], [6.649, 10.543, 6.732], [0.14, 4.5, 5.019], [13.745, 1.344, 14.26], [13.526, 5.069, 8.701], [0.945, 1.161, 3.396], [3.355, 11.449, 7.743], [13.798, 3.007, 9.856], [0.395, 8.141, 3.063], [12.621, 8.541, 0.009], [13.471, 7.864, 7.011], [4.243, 1.11, 1.142], [1.381, 1.614, 13.106], [5.358, 13.889, 9.819], [2.814, 4.389, 8.036], [0.646, 11.36, 5.158], [11.165, 6.597, 11.226], [6.626, 0.822, 3.906], [9.905, 5.975, 0.396], [3.22, 13.153, 3.94], [6.575, 4.131, 8.564], [1.735, 4.072, 1.407], [4.088, 8.675, 11.57], [2.996, 5.125, 11.555], [8.459, 12.104, 10.854], [10.083, 10.32, 7.521], [2.997, 13.104, 13.776], [4.497, 7.68, 8.089], [9.035, 2.904, 5.498], [12.808, 1.715, 6.166], [12.321, 13.165, 3.677], [10.783, 6.741, 3.887], [8.999, 9.634, 13.896], [3.752, 5.636, 4.382], [9.414, 10.193, 3.722]], "Te": [[4.502, 1.574, 11.106], [1.51, 14.233, 10.437], [8.667, 0.267, 10.446], [1.062, 12.192, 0.991], [9.199, 13.307, 1.686], [13.253, 10.729, 3.43], [8.373, 3.698, 10.329], [1.164, 12.73, 8.105], [6.602, 2.825, 12.341], [5.991, 12.103, 11.55], [5.342, 8.584, 13.795], [2.044, 1.973, 7.74], [3.039, 9.58, 0.76], [11.395, 4.446, 7.42], [11.045, 0.716, 11.796], [10.541, 3.211, 12.816]]}}, "structure_relaxed_by_dft": {"cubic_cell_side_angstrom": 14.339, "positions_angstrom": {"Ge": [[2.067, 5.356, 5.996], [11.018, 10.239, 13.371], [2.166, 7.506, 12.239], [5.384, 8.487, 6.155], [14.303, 2.531, 1.742], [2.908, 2.27, 2.649], [5.125, 13.762, 2.696], [11.1, 0.237, 6.892], [7.421, 5.609, 0.852], [12.997, 7.263, 12.578]], "In": [[9.623, 8.16, 5.639], [13.093, 6.46, 4.706], [0.796, 3.977, 11.85], [7.216, 11.189, 4.127], [9.496, 8.111, 1.814], [10.338, 8.754, 9.668], [8.772, 7.183, 12.406], [1.766, 8.912, 4.841], [8.906, 2.199, 0.416], [11.179, 2.306, 4.175], [6.963, 6.647, 8.437], [4.585, 12.789, 6.261]], "Se": [[10.851, 0.989, 1.817], [13.786, 5.345, 13.661], [7.116, 3.518, 1.802], [7.203, 6.98, 5.759], [4.236, 8.776, 4.131], [1.408, 7.543, 7.114], [11.665, 12.214, 0.205], [10.48, 13.236, 5.008], [11.895, 13.133, 8.653], [9.121, 1.461, 7.436], [10.084, 6.614, 7.822], [2.365, 12.155, 11.526], [0.196, 8.35, 11.128], [6.28, 6.187, 13.077], [6.111, 11.738, 1.845], [12.344, 3.778, 2.318], [4.442, 0.996, 7.222], [7.747, 8.445, 10.264], [11.48, 10.674, 11.115], [1.585, 7.601, 0.242], [12.233, 11.147, 7.458], [14.008, 11.53, 13.25], [6.919, 7.42, 2.231], [7.921, 14.184, 14.167], [4.271, 3.229, 4.396], [7.18, 13.535, 5.486], [6.479, 10.544, 6.605], [0.245, 4.329, 5.009], [13.882, 1.26, 14.057], [13.594, 4.975, 8.644], [0.964, 1.025, 3.311], [3.172, 11.368, 7.918], [13.688, 2.967, 9.909], [0.131, 7.963, 3.079], [12.306, 8.56, 0.153], [13.372, 7.686, 7.052], [4.268, 0.968, 1.11], [1.61, 1.716, 12.99], [5.158, 14.23, 9.79], [3.004, 4.252, 7.894], [0.668, 11.216, 5.14], [11.166, 6.641, 11.166], [6.764, 0.765, 3.811], [9.714, 5.836, 0.231], [3.321, 13.015, 4.003], [6.643, 4.126, 8.628], [1.833, 3.998, 1.424], [4.033, 8.914, 11.752], [2.844, 5.463, 11.282], [8.129, 12.207, 10.664], [9.993, 10.295, 7.5], [3.128, 12.957, 13.515], [4.46, 7.684, 8.122], [9.084, 3.041, 5.502], [12.787, 1.731, 6.184], [12.483, 13.219, 3.748], [10.61, 6.486, 3.818], [8.792, 9.583, 13.871], [3.826, 5.543, 4.31], [9.564, 10.073, 3.683]], "Te": [[4.461, 2.091, 10.96], [1.263, 14.247, 10.384], [8.716, 0.351, 10.224], [1.043, 11.974, 0.885], [9.417, 13.136, 1.588], [13.234, 10.723, 3.379], [8.413, 3.889, 10.485], [1.036, 12.731, 8.016], [6.575, 2.838, 12.416], [5.785, 12.478, 11.655], [5.314, 8.526, 13.952], [2.122, 1.864, 7.63], [2.821, 9.671, 1.08], [11.435, 4.413, 7.29], [11.092, 0.644, 11.635], [10.62, 3.142, 12.756]]}}, "run_times": ["melt and quench on a learned NEP in LAMMPS, and an anneal on PET-MAD-S 1.6, 6 runs (98 to 102 atoms): 693 to 818 s each on 4 vCPUs (AMD EPYC, Intel Xeon).", "r²SCAN+rVV10 relaxation in VASP, 6 runs (98 to 102 atoms): 908 to 6,726 s each on 16 vCPUs (AMD EPYC, Intel Xeon).", "r²SCAN response to a field in VASP, with no result, 2 runs: 68 to 125 s each on 16 vCPUs (AMD EPYC, Intel Xeon).", "r²SCAN+rVV10 elastic constants in VASP, 6 runs (98 to 102 atoms): 773 to 1,883 s each on 16 vCPUs (AMD EPYC, Intel Xeon).", "HSE06 levels in VASP, 4 runs (98 to 102 atoms): 166 to 1,188 s each on 16 vCPUs (AMD EPYC, Intel Xeon).", "r²SCAN optical spectrum in VASP, 4 runs (98 to 102 atoms): 405 to 755 s each on 16 vCPUs (AMD EPYC, Intel Xeon).", "r²SCAN response to a field in VASP, 2 runs (98 to 102 atoms): 1,176 to 1,384 s each on 16 vCPUs (Intel Xeon).", "r²SCAN+rVV10 force constants in VASP, 2 runs (98 to 102 atoms): 581 to 705 s each on 16 vCPUs (AMD EPYC, Intel Xeon)."]}